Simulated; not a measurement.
{"formula": "Na3BP2O8", "space_group": "C2/c", "property": "band gap", "method": {"name": "HSE06, without phonons or spin–orbit coupling, but for the values that name the coupling", "program": "dft"}, "values": {"band_gap_eV": 7.19, "gap_type": "direct", "valence_top_at": "Γ", "conduction_bottom_at": "Γ", "least_direct_gap_eV": 7.19, "band_gap_with_spin_orbit_eV": 7.19}, "structure": {"cell": {"a": 12.571, "b": 10.264, "c": 10.155, "beta": 92.29}, "sites": [["Na", "4e", 0, 0.0403, 0.25], ["Na", "4e", 0, 0.6491, 0.25], ["Na", "8f", 0.0877, 0.3854, 0.3808], ["Na", "8f", 0.2467, 0.391, 0.7317], ["B", "8f", 0.1343, 0.1104, 0.9988], ["P", "8f", 0.0857, 0.142, 0.5421], ["P", "8f", 0.16, 0.3708, 0.0614], ["O", "8f", 0.035, 0.1235, 0.9196], ["O", "8f", 0.0954, 0.1606, 0.3957], ["O", "8f", 0.0969, 0.4411, 0.1627], ["O", "8f", 0.1297, 0.401, 0.9198], ["O", "8f", 0.1316, 0.2502, 0.6249], ["O", "8f", 0.1349, 0.0059, 0.5881], ["O", "8f", 0.1514, 0.2196, 0.0901], ["O", "8f", 0.2193, 0.0953, 0.9056]], "relaxed_in": "r²SCAN", "starting_structure": "a measured one from the Crystallography Open Database"}, "ground_state": {"method": "r²SCAN", "program": "dft", "energy_above_hull_meV_per_atom": 0, "band_gap_eV": 6.04, "magnetic_order": "none"}, "notes_on_the_results": {"notes": ["Spin–orbit coupling doesn't change the gap in r²SCAN on this structure, and so is taken not to change HSE06's."], "on_the_method": {"known_error": "In our tests on 19 crystals other than halides to which it gave over 6 eV, HSE06 missed the measured gap, mostly an edge of absorption, by 0.65 eV on average, and was usually too narrow."}}, "run_times": {"this_property": ["HSE06 single point with band energies (56 atoms, 8 k-points, bands at 3 k-points): 41 s on 16 vCPUs (AMD EPYC).", "r²SCAN+SOC single point with band energies (56 atoms, 18 k-points, with a search for the band edges over many further k-points): 58 s on 16 vCPUs (AMD EPYC).", "Together these used 26 vCPU-minutes.", "Of these, the runs added for a study of the band edges with spin–orbit coupling (methods run: r²SCAN+SOC) used 15 vCPU-minutes.", "A calculation may also rest on runs that weren't added for it."]}}